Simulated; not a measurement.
{"formula": "CsLaSnSe3", "space_group": "P2_1/m", "property": "orbital make-up of the electronic states", "method": {"name": "r²SCAN+rVV10, with Löwdin's projections of the states", "program": "our DFT code", "known_error": "In our tests on 61 crystals, our DFT code and VASP agreed within 0.05 eV on a centre and 1 point on a share nine times in ten, but another choice of orbitals often changes a share by 10 to 60% of itself, and typically moves a centre by 0.1 eV, or by 0.3 for an early metal's d and 0.7 for a metal's p."}, "notes": ["Our DFT code projects the states on free atoms' orbitals, made orthogonal by Löwdin's method, and our own script averages over energy, so counts and shares are approximate.", "A shell's centre is the mean energy of the middle 80% of its filled states, over all its element's atoms, and its marks are the means around their 10% and 90% points. Its count includes its share of the bonds, so a formally empty shell has one too.", "Energies are from the valence-band top, and states are counted down to −12 eV, or −17 for Cs 5p, La 5d, Sn 5s, Sn 5p and Se 4p. A shell may have gaps between its marks, so its centre is a mean and needn't be a level. Weight in a distant band can pull a mark far out, and the centre too.", "The shares of the highest filled and the lowest empty state are means over any states that are degenerate with them. Those within 0.3 eV can differ, since a flatter band nearby can outweigh that state.", "The rest of the states lies in shells that aren't named, such as most elements' outer s, or in no orbital, as between the atoms. Most metals' empty p shells aren't projected on, so their neighbours' counts and shares take in part of that weight.", "The empty d shell of Cs isn't projected on, so the other atoms' shares take in part of that weight.", "The d shell of La is wide enough to take in part of the neighbours' states, so its weight in the filled states can be too high.", "The f shell of La is empty in the free atom, so its count is mixed in from other states, and its weight in the filled states depends much on the projection.", "These states are calculated without spin–orbit coupling, which would split Cs 5p, Se 4p and Sn 5p.", "The remaining notes are on the crystal's structure and ground state.", "The gap in r²SCAN+rVV10 is typically 20 to 30% too narrow, by our tests."], "structure": {"cell": {"a": 9.209, "b": 4.307, "c": 11.753, "beta": 108.18}, "sites": [["Cs", "2e", 0.2417, 0.25, 0.2779], ["La", "2e", 0.648, 0.25, 0.1524], ["Sn", "2e", 0.134, 0.25, 0.5606], ["Se", "2e", 0.1058, 0.25, 0.7768], ["Se", "2e", 0.5863, 0.25, 0.8899], ["Se", "2e", 0.6663, 0.25, 0.4169]], "relaxed_in": "r²SCAN+rVV10", "starting_structure": "a calculated one from the Alexandria database"}, "values": {"filled_shells": {"Cs 5p": {"electrons_per_atom": 6.0, "centre_eV": -8.56, "lower_mark_eV": -8.8, "upper_mark_eV": -8.4}, "La 5d": {"electrons_per_atom": 1.8, "centre_eV": null, "lower_mark_eV": null, "upper_mark_eV": -1.4}, "La 4f": {"electrons_per_atom": 0.2, "centre_eV": -1.3, "lower_mark_eV": -3.3, "upper_mark_eV": -0.8}, "Sn 5s": {"electrons_per_atom": 1.7, "centre_eV": -6.03, "lower_mark_eV": -9.9, "upper_mark_eV": -0.7}, "Sn 5p": {"electrons_per_atom": 2.0, "centre_eV": null, "lower_mark_eV": null, "upper_mark_eV": -1.1}, "Se 4p": {"electrons_per_atom": 4.7, "centre_eV": -1.97, "lower_mark_eV": -3.8, "upper_mark_eV": -1.0}}, "shares_within_0.3_eV_of_the_valence_band_top_percent": {"Se 4p": 54, "Sn 5s": 26, "Sn 5p": 10, "La 5d": 4, "La 4f": 1, "the rest": 5}, "shares_within_0.3_eV_of_the_conduction_band_bottom_percent": {"Sn 5p": 52, "Se 4p": 18, "Sn 5s": 12, "La 4f": 2, "La 5d": 2, "the rest": 14}, "shares_of_the_highest_filled_state_percent": {"Se 4p": 57, "Sn 5s": 26, "Sn 5p": 8, "La 5d": 4, "La 4f": 1, "the rest": 4}, "shares_of_the_lowest_empty_state_percent": {"Sn 5p": 53, "Se 4p": 13, "Sn 5s": 10, "La 4f": 2, "La 5d": 2, "the rest": 20}}, "ground_state": {"method": "r²SCAN+rVV10", "program": "our DFT code", "energy_above_hull_meV_per_atom": 28, "magnetic_order": "none"}, "notes_on_the_results": {"notes": ["Part of La 5d lies far down, among the s bands, which pull its lower mark down to −11.5 eV, and can pull its centre too, which comes out at −3.05 eV, so neither is given as a value.", "Part of Sn 5p lies far down, among the s bands, which pull its lower mark down to −11.1 eV, and can pull its centre too, which comes out at −3.61 eV, so neither is given as a value.", "The highest energy at which Cs 5p holds most of the states is −8.26 eV, and the next band begins 0.85 eV above that."]}, "run_times": {"this_property": ["Our DFT code, r²SCAN+rVV10 single point with density of states (12 atoms, 54 k-points, 455-point k-mesh for the density of states): 58 s on 16 vCPUs (Intel Xeon)."]}}